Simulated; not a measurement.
{"formula": "RhPt9Sn2", "space_group": "P4/mmm", "property": "Mössbauer parameters", "of": {"nucleus": "119Sn"}, "method": {"name": "r²SCAN", "program": "dft", "known_error": "In our tests its isomer shifts missed 27 measured ones by 0.12 mm/s on average, and its splittings were typically a quarter off, and too large for tin(II)."}, "notes": ["The parameters are for atoms at rest. Velocities are for the γ ray of 23.87 keV. The splitting has the sign of eQVzz, for the excited level's tabulated quadrupole moment Q of −132 mb (Stone, IAEA, INDC(NDS)-0833, 2021).", "The hyperfine field rests on the calculated magnetic order, leaves out its orbital and dipolar parts, and isn't given as a value. At Sb in Pd₂MnSb it was 15% too large (Phys. Rev. C 13, OSTI 7362589).", "The isomer shift is against CaSnO₃ or SnO₂, from the density at the nucleus by a straight line that is fitted to the measured shifts of 27 sites. How well it ranks similar crystals hasn't been tested.", "Spin–orbit coupling is left out, which can move the gradients at and beside Pt and Sn. In our tests it moved some heavy elements' by next to nothing, and Bi's in Bi₂Se₃ by over half.", "The gradients are those of the magnetic state, whose order, uneven filling of the orbitals or slight distortion can give a site a gradient or an asymmetry that the structure's symmetry forbids.", "The remaining notes are on the crystal's structure and ground state.", "The magnetic orders were compared without spin–orbit coupling, which is strong on Rh, and can change which is lowest.", "r²SCAN can give a metal moments that are too large, or that the real one lacks, and can choose the wrong order."], "caution": "The crystal's structure or ground state is in some doubt; see the notes after the results.", "values": {"sites": {"Sn": {"isomer_shift_mm_per_s": 1.32, "quadrupole_splitting_mm_per_s": 0.02, "Vzz_1e21_V_per_m2": -0.27, "asymmetry": 0, "Vzz_axis": "along c", "contact_hyperfine_field_T": null}}}, "structure": {"cell": {"a": 3.985, "c": 12.022}, "sites": [["Rh", "1a", 0, 0, 0], ["Pt", "1c", 0.5, 0.5, 0], ["Pt", "2e", 0, 0.5, 0.5], ["Pt", "2h", 0.5, 0.5, 0.3314], ["Pt", "4i", 0, 0.5, 0.161], ["Sn", "2g", 0, 0, 0.3284]], "relaxed_in": "r²SCAN", "starting_structure": "a calculated one from the Alexandria database"}, "ground_state": {"method": "r²SCAN", "program": "dft", "energy_above_hull_meV_per_atom": 46, "magnetic_order": "ferromagnetic", "kind_of_order_is_decided_in_this_method": false}, "notes_on_the_results": {"notes": ["At Sn the calculation gives a contact hyperfine field of +16.7 T, counted as positive along the crystal's net spin moment.", "By Löwdin's projections, Sn's valence shell holds 1.41 s and 2.62 p electrons, of which the p orbital along the axis of Vzz holds 0.89 electrons, and the two across it 0.87 each on average. These counts move charge from anions to cations, so they compare only between sites with like neighbours, and to about 0.03 electron. In our tests an imbalance of under 0.2 electron followed the gradient poorly. In a few test crystals an s electron was worth about +3.6 mm/s of shift, and a p electron −0.4.", "The remaining notes are on the crystal's structure and ground state.", "The magnetic order is undecided, since the lowest states are too close to rank with confidence."]}, "run_times": {"this_property": ["r²SCAN single point with electric field gradients, 2 runs (12 atoms, spin-polarised): 26 s (486 k-points) and 37 s (972 k-points) on 16 vCPUs (AMD EPYC).", "r²SCAN single point (12 atoms, 512 k-points, spin-polarised): 22 s on 16 vCPUs (AMD EPYC).", "Together these used 23 vCPU-minutes."]}}